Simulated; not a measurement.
{"formula": "Bi2Mo2O9", "space_group": "P2_1/c", "property": "relaxed structure and ground state", "method": {"name": "PBE", "program": "dft", "in_general": "The crystal is relaxed with density functional theory in a plane-wave PAW code, using PBE, a GGA functional, with spin. DFT starts from a learned potential's guess (PET-MAD or PET-OMat) where that lies near the starting structure, and from the starting structure too where the guess goes far. A few collinear magnetic orders are tried wherever a moment survives, and the relaxation keeps the starting symmetry unless such an order lowers it. All this is at 0 K, for perfectly ordered crystals, without zero-point energy, spin–orbit coupling, a Hubbard U or long-range dispersion forces.", "caveats": ["Spin–orbit coupling, which is left out, may narrow this gap. In our tests on 266 insulators with bismuth, pooled over methods from PBE and r²SCAN to hybrids and G₀W₀, it took 0.45 eV off the gap in the median, and up to 1.7."]}, "structure": {"cell": {"a": 12.038, "b": 10.992, "c": 17.099, "beta": 134.51}, "sites": [["Bi", "4e", 0.0019, 0.1241, 0.2422], ["Bi", "4e", 0.3396, 0.619, 0.2521], ["Bi", "4e", 0.3449, 0.6249, 0.6055], ["Bi", "4e", 0.3603, 0.1204, 0.5999], ["Mo", "4e", 0.0054, 0.6249, 0.9221], ["Mo", "4e", 0.0088, 0.6291, 0.5911], ["Mo", "4e", 0.3263, 0.6231, 0.9172], ["Mo", "4e", 0.3372, 0.1306, 0.9214], ["O", "4e", 0.0759, 0.2424, 0.6756], ["O", "4e", 0.078, 0.5065, 0.8976], ["O", "4e", 0.0874, 0.0069, 0.9044], ["O", "4e", 0.0971, 0.7441, 0.695], ["O", "4e", 0.1361, 0.2032, 0.0335], ["O", "4e", 0.149, 0.058, 0.5987], ["O", "4e", 0.1586, 0.5686, 0.6029], ["O", "4e", 0.1709, 0.684, 0.0582], ["O", "4e", 0.2061, 0.5141, 0.8108], ["O", "4e", 0.2158, 0.2525, 0.8957], ["O", "4e", 0.2193, 0.7456, 0.9079], ["O", "4e", 0.2275, 0.0092, 0.8255], ["O", "4e", 0.4247, 0.5476, 0.0427], ["O", "4e", 0.4411, 0.0712, 0.0568], ["O", "4e", 0.4539, 0.6867, 0.907], ["O", "4e", 0.4592, 0.1817, 0.9062], ["O", "4e", 0.466, 0.7371, 0.7536], ["O", "4e", 0.474, 0.009, 0.7473]], "relaxed_in": "PBE", "starting_structure": "a measured one from the Crystallography Open Database", "before_relaxation": {"space_group": "P2_1/c", "cell": {"a": 11.899, "b": 10.813, "c": 16.86, "beta": 134.76}, "sites": [["Bi", "4e", 0.0027, 0.1232, 0.2441], ["Bi", "4e", 0.3408, 0.6228, 0.253], ["Bi", "4e", 0.345, 0.6229, 0.6033], ["Bi", "4e", 0.3566, 0.1209, 0.6002], ["Mo", "4e", 0.0053, 0.625, 0.9216], ["Mo", "4e", 0.0079, 0.6272, 0.5893], ["Mo", "4e", 0.3301, 0.623, 0.9173], ["Mo", "4e", 0.3365, 0.1321, 0.9209], ["O", "4e", 0.075, 0.241, 0.674], ["O", "4e", 0.079, 0.505, 0.899], ["O", "4e", 0.091, 0.006, 0.907], ["O", "4e", 0.098, 0.74, 0.694], ["O", "4e", 0.137, 0.2, 0.038], ["O", "4e", 0.143, 0.056, 0.595], ["O", "4e", 0.158, 0.563, 0.605], ["O", "4e", 0.168, 0.687, 0.056], ["O", "4e", 0.211, 0.512, 0.808], ["O", "4e", 0.214, 0.249, 0.899], ["O", "4e", 0.22, 0.743, 0.909], ["O", "4e", 0.227, 0.011, 0.823], ["O", "4e", 0.432, 0.546, 0.044], ["O", "4e", 0.436, 0.066, 0.053], ["O", "4e", 0.449, 0.692, 0.903], ["O", "4e", 0.453, 0.187, 0.903], ["O", "4e", 0.467, 0.739, 0.752], ["O", "4e", 0.472, 0.007, 0.745]]}}, "values": {"volume_Å3_per_atom": 15.51, "density_g_per_cm3": 6.21, "formation_energy_eV_per_atom": -1.743, "band_gap_eV": 2.82, "least_direct_gap_eV": 2.85, "magnetic_order": "none"}, "measured": ["The calculation began from the structure of COD 1529758 (Chen and Sleight, Journal of Solid State Chemistry, 1986)."], "notes_on_the_results": {"notes": ["Relaxed Bi₂Mo₂O₉: space group P2_1/c, 104 atoms in the primitive cell, 15.51 Å³ per atom, 6.21 g/cm³", "Neighbours: Bi1 has 8 O at 2.38 to 2.58 Å [BiO₈ square antiprism]. Bi2 has 8 O at 2.18 to 2.89 Å. Bi3 has 8 O (3 at 2.21 to 2.30 and 5 at 2.58 to 2.93 Å). Bi4 has 8 O at 2.21 to 3.00 Å. Mo1, Mo2, Mo3 and Mo4 have 4 O at 1.74 to 1.82 Å [MoO₄ tetrahedron, angles 105 to 117°]. O1, O7, O9 and O13 have 1 Mo at 1.77 to 1.79 Å and 1 Bi at 2.30 to 2.45 Å (Mo–O–Bi 135 to 142°). O2, O3, O10, O11, O14 and O15 have 1 Mo at 1.77 to 1.81 Å and 2 Bi (1 at 2.40 to 2.56 and 1 at 2.83 to 3.00 Å). O4, O6, O8 and O12 have 1 Mo at 1.78 to 1.82 Å and 2 Bi at 2.49 to 2.79 Å. O5 and O16 have 1 Mo at 1.74 to 1.75 Å and 1 Bi at 2.58 to 2.83 Å (Mo–O–Bi 132 to 147°). O17 and O18 have 3 Bi at 2.18 to 2.24 Å. The shortest Bi–Bi distance is 3.59 Å, Bi–Mo 3.84 Å and Mo–Mo 3.89 Å.", "Formation energy: −1.743 eV per atom, from rhombohedral Bi (space group R-3m), bcc Mo (space group Im-3m) and O₂ molecules.", "Magnetism: no moments survive from a start with parallel spins.", "Band gap (PBE): 2.82 eV, indirect, from the zone-boundary point k = (0, 0, 0.5) to a point near k = (0.5, 0, −0.33). The least direct gap is 2.85 eV, at a point near k = (0.18, 0, 0.1). Spin–orbit coupling, which is left out, may narrow this gap. In our tests on 266 insulators with bismuth, pooled over methods from PBE and r²SCAN to hybrids and G₀W₀, it took 0.45 eV off the gap in the median, and up to 1.7. Here k is in the reciprocal axes of the conventional cell."]}, "run_times": {"this_calculation": ["The learned potential PET-MAD, first guess at the structure, which DFT may not use (104 atoms): 50 s on 4 vCPUs (AMD EPYC).", "PBE single point, 2 runs (104 atoms): 53 s (8 k-points, spin-polarised) and 53 s (36 k-points) on 16 vCPUs (AMD EPYC).", "PBE relaxation (104 atoms, 8 k-points, 10 steps): 72 s on 16 vCPUs (AMD EPYC).", "PBE single point with band energies, 4 runs (104 atoms, 8 k-points): from 45 s (bands at 16 k-points) to 1.9 min (bands at 44 k-points) on 16 vCPUs, summing to 5.0 min.", "Together these used 2.2 vCPU-hours."]}}